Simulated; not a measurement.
{"material": "amorphous Ge₂₃Ga₅Se₇₂", "nominal_atomic_percent": {"Ga": 5.0, "Ge": 23.0, "Se": 72.0}, "how_its_cells_were_made": "A learned potential (a NEP) cooled 6 melts of about 100 atoms (starting temperature 1200 K) at 0.7 K/ps, under 0.3 GPa, and another, PET-MAD, annealed them. VASP, in r²SCAN+rVV10 without spin, then relaxed each glass's atoms and volume at 0 K. The melts were cooled under a load, which was chosen to bring six trial glasses near their measured densities. So fast a quench leaves more disorder than a real glass has, and the composition may really crystallise or unmix.", "cell": "Number 6 of 6. One cell's values scatter about the glass's.", "atoms_in_the_cell": {"Ga": 6, "Ge": 23, "Se": 73}, "structure": {"method": "A learned potential's quench, last relaxed in r²SCAN+rVV10 by our DFT code.", "cubic_cell_side_angstrom": 14.671, "positions_angstrom": {"Ga": [[3.9, 12.52, 1.68], [8.96, 7.09, 7.5], [12.03, 9.06, 3.1], [3.14, 5.28, 0.38], [9.49, 4.78, 4.25], [1.26, 12.92, 7.5]], "Ge": [[7.37, 7.92, 14.11], [11.29, 4.25, 6.99], [13.91, 7.5, 10.94], [4.87, 3.0, 14.07], [12.48, 10.21, 14.37], [8.36, 9.96, 9.21], [1.82, 6.68, 3.4], [13.39, 13.89, 8.67], [13.32, 2.04, 12.45], [12.75, 4.84, 10.13], [6.13, 7.3, 8.0], [9.25, 7.16, 1.78], [11.67, 12.74, 2.33], [6.63, 1.41, 11.53], [13.09, 1.55, 1.22], [4.79, 14.27, 4.99], [12.67, 2.33, 4.83], [4.36, 8.04, 12.8], [8.35, 13.45, 9.64], [3.25, 11.09, 4.76], [3.73, 5.75, 5.67], [6.32, 2.8, 5.38], [5.73, 0.9, 8.29]], "Se": [[4.79, 3.93, 1.52], [4.08, 3.42, 5.91], [11.84, 0.57, 7.49], [6.89, 7.04, 1.58], [13.5, 9.84, 10.8], [2.17, 9.43, 6.05], [12.53, 11.28, 3.9], [10.66, 6.3, 5.9], [7.25, 8.23, 6.15], [6.32, 6.78, 12.34], [6.19, 13.16, 1.46], [6.19, 1.02, 3.74], [8.27, 11.09, 7.12], [2.73, 7.89, 11.08], [8.84, 0.77, 10.82], [10.83, 11.81, 0.33], [12.85, 8.29, 0.96], [7.13, 4.81, 4.5], [6.03, 13.42, 9.23], [13.6, 14.37, 12.31], [11.64, 9.71, 12.17], [1.72, 10.76, 14.17], [14.26, 3.08, 10.56], [7.6, 1.68, 7.08], [3.85, 6.72, 7.84], [4.9, 10.37, 12.75], [13.97, 6.36, 8.8], [3.59, 7.68, 0.27], [5.23, 14.32, 12.35], [9.62, 12.97, 7.68], [4.6, 0.63, 14.42], [11.21, 2.92, 13.15], [7.08, 3.05, 13.14], [13.53, 3.79, 6.51], [8.6, 11.5, 11.0], [13.46, 7.83, 4.63], [5.3, 12.02, 5.55], [10.25, 2.71, 5.38], [2.65, 12.93, 14.35], [4.19, 6.98, 3.69], [1.03, 5.48, 1.56], [1.37, 5.61, 5.47], [10.94, 1.34, 0.19], [1.5, 12.81, 4.83], [7.42, 11.32, 2.33], [3.15, 4.13, 12.93], [9.73, 7.8, 14.19], [12.82, 0.05, 5.37], [0.08, 2.26, 14.36], [6.9, 10.28, 13.97], [10.66, 4.04, 9.23], [1.01, 6.95, 12.42], [10.08, 8.39, 9.17], [9.68, 8.75, 3.45], [8.58, 12.43, 4.04], [6.11, 9.12, 9.59], [13.63, 14.16, 2.25], [12.18, 6.24, 11.97], [5.25, 2.53, 9.91], [14.26, 11.76, 14.26], [0.67, 8.82, 3.61], [3.8, 0.56, 6.93], [7.51, 5.5, 8.57], [2.99, 12.01, 8.83], [3.35, 9.81, 8.16], [0.82, 0.27, 8.66], [13.46, 3.25, 2.86], [10.39, 5.12, 2.11], [12.14, 13.56, 10.68], [13.8, 11.87, 7.49], [2.86, 14.29, 3.53], [9.81, 14.11, 2.98], [3.42, 10.36, 2.56]]}}, "density": {"method": "The volume that VASP's r²SCAN+rVV10 gave after the learned potential's quench.", "known_error": "It was about 4% under the measured density in 32 chalcogenide glasses and films.", "g_per_cm3": 4.13}, "thermal_conductivity": {"method": "Calculated by the harmonic theory of Allen and Feldman, in r²SCAN+rVV10 without spin, by our plane-wave PAW DFT code. That relaxed the cell's atoms again at its volume, to 0.003 eV/Å, and found its force constants by perturbation theory, at 420 eV and Γ. They were interpolated to 4×4×4 wavevectors. The long-ranged forces of the Born charges are left out in this cell, where the filled and empty levels at that k-point, which may be a defect's, lie within 0.5 eV, and the levels there are smeared by 0.05 eV. A mode's diffusivity sums its couplings to the others by the heat flux, and we gave that sum's delta function a Gaussian's standard deviation of 0.4 meV, which is four spacings of the lower half of the modes. The modes have Bose–Einstein statistics, and the structure is frozen at every temperature. Anharmonicity, the long free paths of sound waves, any electrons' heat and a film's interfaces are left out.", "known_error": "It usually reads low, and it failed its check on changes. For about 35 chalcogenide glasses and films at room temperature, it gave a median of about 0.75 of the measured value, and 0.6 to 1.15 for eight in ten. Most bulk selenides read about 0.7, as did Ge₂Sb₂Te₅, the best-measured film, while one laboratory's films and two Te-rich glasses mostly read high. It followed the changes among bulk Ge–Ga–Se glasses, but among like tellurides it did worse than assuming none. Other temperatures are unchecked, and many such glasses soften or crystallise below 600 K.", "at_300_k_w_per_m_k": 0.146, "along_x_y_and_z_at_300_k_w_per_m_k": [0.126, 0.16, 0.15], "by_temperature_w_per_m_k": {"100 K": 0.131, "150 K": 0.139, "200 K": 0.143, "250 K": 0.145, "300 K": 0.146, "400 K": 0.147, "500 K": 0.147, "600 K": 0.148}}, "run_times": ["r²SCAN+rVV10 relaxation, perturbation theory and Allen–Feldman sums in our DFT code (102 atoms): 3,975 s on 16 vCPUs (AMD EPYC)."]}